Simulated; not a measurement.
{"formula": "Bi2MgSe4", "space_group": "Fd-3m", "property": "orbital make-up of the electronic states", "method": {"name": "r²SCAN+rVV10, with Löwdin's projections of the states", "program": "our DFT code", "known_error": "In our tests on 61 crystals, our DFT code and VASP agreed within 0.05 eV on a centre and 1 point on a share nine times in ten, but another choice of orbitals often changes a share by 10 to 60% of itself, and typically moves a centre by 0.1 eV, or by 0.3 for an early metal's d and 0.7 for a metal's p."}, "notes": ["Our DFT code projects the states on free atoms' orbitals, made orthogonal by Löwdin's method, and our own script averages over energy, so counts and shares are approximate.", "A shell's centre is the mean energy of the middle 80% of its filled states, over all its element's atoms, and its marks are the means around their 10% and 90% points. Its count includes its share of the bonds, so a formally empty shell has one too.", "Energies are from the valence-band top, and states are counted down to −17 eV. A shell may have gaps between its marks, so its centre is a mean and needn't be a level. Weight in a distant band can pull a mark far out, and the centre too.", "The shares of the highest filled and the lowest empty state are means over any states that are degenerate with them. Those within 0.3 eV can differ, since a flatter band nearby can outweigh that state.", "The rest of the states lies in shells that aren't named, such as most elements' outer s, or in no orbital, as between the atoms. At the lowest empty state it is so large that the named shells are a poor description. Most metals' empty p shells aren't projected on, so their neighbours' counts and shares take in part of that weight.", "These states are calculated without spin–orbit coupling, which would split Bi 6p and Se 4p.", "The remaining notes are on the crystal's structure and ground state.", "Without spin–orbit coupling, the gap in r²SCAN+rVV10 of a compound of Pb, Bi or Po can be far wider than the real one, as it is in PbTe and Bi₂Te₃.", "With spin–orbit coupling a gap in r²SCAN+rVV10 is usually too narrow, so it needn't be nearer the real one than the gap without."], "structure": {"origin_choice": 2, "cell": {"a": 11.796}, "sites": [["Bi", "16c", 0, 0, 0], ["Mg", "8b", 0.375, 0.375, 0.375], ["Se", "32e", 0.2481, 0.2481, 0.2481]], "relaxed_in": "r²SCAN+rVV10", "starting_structure": "a calculated one from the Alexandria database"}, "values": {"filled_shells": {"Bi 6s": {"electrons_per_atom": 2.0, "centre_eV": -9.97, "lower_mark_eV": -13.4, "upper_mark_eV": -2.8}, "Bi 6p": {"electrons_per_atom": 2.2, "centre_eV": null, "lower_mark_eV": null, "upper_mark_eV": -1.9}, "Se 4p": {"electrons_per_atom": 4.8, "centre_eV": -2.07, "lower_mark_eV": -4.3, "upper_mark_eV": -0.5}}, "shares_within_0.3_eV_of_the_valence_band_top_percent": {"Se 4p": 86, "Bi 6s": 12, "Bi 6p": 1, "the rest": 2}, "shares_within_0.3_eV_of_the_conduction_band_bottom_percent": {"Bi 6p": 57, "Se 4p": 10, "the rest": 33}, "shares_of_the_highest_filled_state_percent": {"Se 4p": 87, "Bi 6s": 12, "the rest": 1}, "shares_of_the_lowest_empty_state_percent": {"Bi 6p": 38, "Se 4p": 6, "the rest": 56}}, "ground_state": {"method": "r²SCAN+rVV10", "program": "our DFT code", "energy_above_hull_meV_per_atom": 56, "magnetic_order": "none"}, "notes_on_the_results": {"notes": ["Part of Bi 6p lies far down, among the s bands, which pull its lower mark down to −11.2 eV, and can pull its centre too, which comes out at −3.95 eV, so neither is given as a value."]}, "run_times": {"this_property": ["Our DFT code, r²SCAN+rVV10 single point with density of states (14 atoms, 4×4×4 k-mesh, 8×8×8 k-mesh for the density of states): 15 s on 16 vCPUs (AMD EPYC)."]}}